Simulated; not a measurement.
{"formula": "ZnSeO3", "space_group": "Pnma", "property": "large polarons", "method": {"name": "r²SCAN, by Fröhlich's model and Feynman's solution of it, from the band masses, the Born charges and the vibrations at Γ", "program": "dft", "known_error": "In our tests on six simple semiconductors and halides, the electrons' coupling lay within 20% of the value that follows from measurements in five (listed by Devreese, arXiv:cond-mat/0004497) and was half of it in CuCl (whose measured phonon we took from memory), and holes, edges of d or f bands and compounds of Pb, Bi or Po weren't tested."}, "notes": ["Spin–orbit coupling is left out. Where an edge is made of the levels of Se, other than s levels, it can change that carrier's mass severalfold, and the other values change with the mass.", "Masses are in electron masses, at the polar phonons' energy from each band edge, and α is the Fröhlich coupling. The model leaves out short-range forces, which can trap a carrier whatever its α.", "Here k is in the reciprocal vectors of the cell that is given.", "The remaining notes are on the crystal's structure and ground state.", "A real form can lie above another if it is made at high pressure or temperature. DFT can also misrank two forms, as r²SCAN puts rutile above anatase, and hcp Co above bcc.", "The gap in r²SCAN is typically 20 to 30% too narrow, by our tests."], "caution": "Some of these results are doubtful; see the notes after them.", "values": {"electron_frohlich_coupling": null, "electron_polaron_binding_meV": null, "electron_polaron_mass_m_e": null, "hole_frohlich_coupling": 4.62, "hole_polaron_binding_meV": 246, "hole_polaron_mass_m_e": 8.5, "mean_longitudinal_polar_phonon_meV": 50}, "structure": {"cell": {"a": 5.929, "b": 7.661, "c": 5.046}, "sites": [["Zn", "4a", 0, 0, 0], ["Se", "4c", 0.0271, 0.25, 0.484], ["O", "4c", 0.0743, 0.25, 0.8203], ["O", "8d", 0.1878, 0.0777, 0.3679]], "relaxed_in": "r²SCAN", "starting_structure": "a calculated one from the Materials Project"}, "ground_state": {"method": "r²SCAN", "program": "dft", "energy_above_hull_meV_per_atom": 44, "magnetic_order": "none"}, "notes_on_the_results": {"notes": ["ε∞ is 4.17 and ε₀ is 15.4, and 1/ε∞ − 1/ε₀, as a mean over directions, is 0.173. The longitudinal polar modes that screen most lie between 26 and 98 meV. One mean stands for them only roughly.", "Electrons, at a point near k = (0.24, 0, 0): the conductivity mass is 0.69, and α uses ⟨√m⟩² = 0.69. Summed over the polar modes, α is 2.49, and with a mean phonon of 50 meV the length √(ħ/2mω) is 10.5 Å. The polaron is bound by 128 meV, and its mass is 1.1. None of these numbers for the electrons counts as a value, since in r²SCAN another valley at the zone-boundary point k = (0, 0.5, 0.5), or a flat stretch of the band, lies within 0.05 eV of their edge, and the model leaves that out.", "Holes, at the zone-boundary point k = (0, 0.5, 0): the conductivity mass is 2.4, and α uses ⟨√m⟩² = 2.4, over 2 bands. Summed over the polar modes, α is 4.62, and with a mean phonon of 50 meV the length √(ħ/2mω) is 5.7 Å. The polaron is bound by 246 meV, and its mass is 8.5. The bands' mixing, which is left out, would make the polaron heavier. By direction and band, the masses run from about 1.0 to 3.7 or more, so one mass stands for them only roughly. So heavy a carrier, with so short a length, may really be a small polaron, which this model doesn't describe.", "The remaining notes are on the crystal's structure and ground state.", "The crystal lies 44 meV per atom above another structure of this formula, a measured one (COD 9017370) in space group Pbca."]}, "run_times": {"this_property": ["r²SCAN DFPT Γ-point phonons, permittivity and Born charges with their ground state (20 atoms, 54 k-points, further k-points of its own for the field's response): 56 s on 16 vCPUs (AMD EPYC).", "r²SCAN single point with band energies, 2 runs (20 atoms, 54 k-points): 10 s (bands at 98 k-points) and 11 s (bands at 56 k-points) on 16 vCPUs (AMD EPYC).", "r²SCAN single point with band energies, 2 runs (20 atoms, 54 k-points, bands at 4 k-points): 10 s each on 4 vCPUs (AMD EPYC).", "Together these used 22 vCPU-minutes."]}}